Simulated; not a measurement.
{"formula": "MgIn3Sn2", "space_group": "Cmmm", "property": "Bader charges", "method": {"name": "r²SCAN, with Bader's analysis of the density", "program": "our DFT code", "known_error": "In our tests on over 100 crystals, our DFT code's and VASP's mean charges of an element differed by 0.01 e in the median, and by about 0.3 e at most, in perchlorates, where our DFT code's match a calculation with all the electrons."}, "notes": ["Sites are numbered by element in the order of the structure's list, and are given only where an element's atoms differ by 0.05 e or more.", "A Bader charge is not an oxidation state: in a salt it's usually smaller, and in an alloy it also counts how the atoms share the space.", "Our own script averages the atoms' charges, and gives any maximum of the density on a bond between two like atoms of a non-metal or metalloid to those atoms.", "Electrons between the atoms, as in an electride, count as an atom's unless the density has a maximum there.", "The values leave out spin–orbit coupling.", "The remaining notes are on the crystal's structure and ground state.", "r²SCAN puts grey tin, the reference for Sn, about 0.1 eV per atom too far below white tin, the metal (against the real difference in Mehl et al., arXiv:2010.07168). So a metal's formation energy can be about 0.1 eV too high for each Sn atom, as our fit to measured intermetallics also finds, with a wide scatter. That changes its energy above the hull only where elemental Sn is a competing phase."], "caution": "The crystal's structure or ground state is in some doubt; see the notes after the results.", "values": {"mean_charges_e": {"Mg": 1.44, "In": -0.23, "Sn": -0.37}, "charges_of_unlike_sites_e": {"In1": -0.54, "In2": -0.08}, "mean_basin_volumes_Å3": {"Mg": 8.5, "In": 27.9, "Sn": 30.5}}, "structure": {"cell": {"a": 4.543, "b": 14.855, "c": 4.537}, "sites": [["Mg", "2a", 0, 0, 0], ["In", "2c", 0.5, 0, 0.5], ["In", "4i", 0, 0.3388, 0], ["Sn", "4j", 0, 0.1588, 0.5]], "relaxed_in": "r²SCAN", "starting_structure": "a calculated one from the Alexandria database"}, "ground_state": {"method": "r²SCAN", "program": "our DFT code", "energy_above_hull_meV_per_atom": 97, "magnetic_order": "none"}, "notes_on_the_results": {"notes": ["The remaining notes are on the crystal's structure and ground state.", "The crystal's relaxation moved far from the starting structure."]}, "run_times": {"this_property": ["Our DFT code, r²SCAN single point with Bader charges (6 atoms, 576 k-points): 20 s on 4 vCPUs (AMD EPYC)."]}}